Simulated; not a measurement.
{"material": "amorphous Ta₈₇Nb₁₃ oxide", "family": "optical oxide films and glasses", "design": {"base": "Ta", "second": "Nb", "second_percent": 13, "third": null, "third_percent": 0, "fourth": null, "fourth_percent": 0}, "nominal_atomic_percent": {"Nb": 3.71, "O": 71.43, "Ta": 24.86}, "method": "One cell of this glass, which learned potentials quenched from the melt and DFT then relaxed. One cell's values scatter about the glass's. Springs kept the hot anions from pairing. So fast a quench leaves more disorder than a real glass has, and the composition may really crystallise or unmix. VASP then calculated the cells in r²SCAN+rVV10 at one k-point, without spin. A cell counts as relaxed if no force is over 0.15 eV/Å. A learned potential proposes how the ions follow a strain or a field, and directions in which it slides are pinned. That can leave one cell's modulus a fifth too high. The moduli are Voigt's averages, an upper bound. Neighbours are counted within 1.32 times the cation's usual distance to its three nearest anions, and their means are over the cations. The mean bond length averages each kind of bond's median. The formation energy is from the elements' crystals and molecules, whose runs had their own cutoff and k-meshes, with no correction. The electrons' responses are plain r²SCAN's. The spectrum is of independent electrons on a finer mesh, with the empty bands raised by HSE06's shift. Tauc's line is fitted where α is 30,000 to 200,000 per cm, and no gap is given where it ends well below the cells' lowest transitions. The index is at 633 nm, from ε∞ in a finite field, with that spectrum's dispersion.", "check_against_measurements": {"summary": "Against measurements on dense films and bulk glasses of oxides and oxynitrides, this method's mean error, and its root-mean-square error in a change, were: density 1% low and 5% (45 cases); Young's modulus 18% low and 21% (29 cases); index 1% high and 3% (34 cases); dielectric constant κ 3% low and 37% (76 cases); Tauc gap 13% low and 23% (31 cases, and 1 with no value). Over amorphous materials of all sorts, they were 1% high and 2% for 50 bond lengths, and 1% high and 13% for 53 coordination numbers. No formation energy or thermal conductivity was compared.", "properties": {"density": {"bar": "met", "least_change_taken_as_resolved": "12%"}, "Young's modulus": {"bar": "missed, with an error in a change of 21% (23% among films), against a bar of 11% and 64% for predicting no change", "least_change_taken_as_resolved": "26%"}, "refractive index": {"bar": "missed, with an error in a change of 4.1% among films, against a bar of 3.5% and 19% for predicting no change", "least_change_taken_as_resolved": "7%"}, "dielectric constant κ": {"bar": "missed, with an error in a change of 37% (45% among films), against a bar of 15% and 90% for predicting no change", "least_change_taken_as_resolved": "57%"}, "Tauc gap": {"bar": "missed, with an error in a change of 23%, against a bar of 9% and 39% for predicting no change", "least_change_taken_as_resolved": "26%"}, "mean bond length": {"bar": "missed, with an error in a change of 2.7% among films, against a bar of 2% and 22% for predicting no change", "least_change_taken_as_resolved": "4%"}, "mean coordination number": {"bar": "missed, with an error in a change of 13% (15% among films), against a bar of 10% and 69% for predicting no change", "least_change_taken_as_resolved": "17%"}}}, "atoms_in_the_cell": {"Nb": 4, "O": 70, "Ta": 24}, "density_g_per_cm3": 7.164, "youngs_modulus_gpa": 87.979, "mean_coordination": 5.786, "mean_bond_length_angstrom": 1.955, "formation_energy_ev_per_atom": -3.003, "static_dielectric_constant": 23.471, "refractive_index": 2.151, "tauc_gap_ev": 4.506, "bulk_modulus_gpa": 70.978, "shear_modulus_gpa": 34.01, "electronic_dielectric_constant": 4.422, "hse06_gap_between_levels_at_gamma_ev": 4.307, "failures": [], "structure_from_the_learned_potential": {"cubic_cell_side_angstrom": 11.314, "positions_angstrom": {"Nb": [[0.91, 0.566, 10.115], [4.912, 9.443, 7.806], [5.49, 0.337, 5.643], [2.725, 3.036, 11.075]], "O": [[9.504, 11.153, 5.235], [9.132, 9.349, 7.256], [8.276, 6.469, 0.849], [4.493, 6.884, 1.655], [10.045, 2.503, 4.786], [1.311, 2.262, 3.502], [1.006, 3.028, 1.066], [0.281, 9.71, 6.942], [0.934, 2.37, 9.646], [1.931, 0.247, 8.41], [6.287, 8.112, 11.192], [0.027, 6.461, 11.149], [8.101, 9.983, 0.517], [9.993, 4.794, 2.004], [9.069, 8.512, 9.789], [1.607, 9.998, 10.541], [4.44, 1.855, 5.777], [2.285, 1.117, 0.199], [9.312, 2.194, 9.045], [8.91, 5.559, 4.364], [0.159, 4.705, 5.266], [4.064, 3.221, 0.906], [11.094, 0.638, 0.367], [8.637, 1.312, 0.301], [0.346, 7.815, 8.818], [10.591, 7.442, 2.673], [9.555, 4.662, 7.499], [4.922, 2.723, 3.302], [7.212, 7.026, 6.142], [5.115, 7.111, 4.752], [5.252, 4.571, 5.708], [0.699, 5.04, 8.463], [1.455, 5.568, 1.93], [10.435, 1.033, 2.683], [10.445, 7.354, 6.06], [3.445, 10.111, 6.434], [4.465, 7.623, 7.294], [10.483, 4.084, 10.528], [10.7, 10.88, 9.332], [5.861, 5.423, 10.8], [6.713, 2.725, 8.684], [5.892, 0.834, 1.496], [7.265, 11.192, 9.707], [4.075, 9.905, 0.949], [7.126, 1.095, 5.169], [0.134, 9.469, 4.308], [1.534, 10.77, 2.413], [5.512, 11.275, 7.475], [6.218, 9.338, 2.893], [2.384, 3.472, 5.655], [6.561, 2.851, 11.121], [7.716, 2.464, 2.896], [7.16, 6.976, 2.92], [8.597, 8.579, 4.435], [6.564, 8.903, 8.498], [1.286, 0.861, 5.596], [6.369, 4.684, 1.884], [0.104, 2.611, 7.162], [1.983, 8.178, 1.207], [5.721, 5.264, 8.165], [1.937, 4.773, 10.809], [3.448, 5.061, 3.718], [2.072, 7.801, 3.651], [8.324, 11.169, 2.853], [3.912, 3.257, 9.534], [6.035, 9.627, 5.576], [4.483, 11.22, 3.922], [4.071, 9.586, 9.432], [2.826, 7.271, 10.053], [10.624, 9.682, 1.489]], "Ta": [[7.401, 9.25, 10.214], [2.885, 6.48, 2.646], [2.975, 8.938, 11.015], [5.571, 6.3, 6.519], [5.129, 10.68, 2.287], [0.089, 4.712, 0.779], [9.947, 9.335, 5.47], [9.998, 5.597, 5.878], [6.642, 8.199, 4.46], [9.078, 6.393, 2.588], [8.78, 1.267, 4.117], [4.045, 3.538, 4.783], [7.763, 1.656, 9.98], [0.63, 2.75, 5.33], [10.684, 3.536, 8.655], [1.187, 6.34, 9.718], [10.406, 9.2, 8.595], [6.314, 6.451, 1.021], [5.636, 3.996, 9.552], [0.903, 1.203, 2.021], [6.182, 2.827, 1.882], [9.366, 11.13, 1.298], [1.772, 10.852, 6.741], [0.698, 8.943, 2.574]]}}, "structure_relaxed_by_dft": {"cubic_cell_side_angstrom": 11.058, "positions_angstrom": {"Nb": [[1.18, 0.159, 10.047], [4.637, 9.043, 7.472], [5.551, 0.287, 5.337], [2.465, 3.016, 10.504]], "O": [[9.048, 10.996, 4.991], [8.693, 9.506, 7.187], [8.108, 6.72, 1.084], [4.274, 6.973, 1.414], [9.841, 2.666, 4.634], [1.633, 2.425, 3.548], [1.018, 3.11, 1.123], [0.043, 9.747, 6.8], [0.964, 2.25, 9.532], [1.974, 0.208, 8.238], [5.778, 8.044, 10.831], [11.052, 6.5, 10.881], [7.725, 9.751, 0.558], [9.735, 4.76, 2.143], [8.789, 8.132, 9.556], [2.054, 9.71, 10.577], [4.058, 1.331, 5.209], [2.375, 1.192, 0.378], [8.826, 2.148, 8.787], [9.019, 5.604, 4.715], [0.378, 4.757, 5.425], [4.317, 3.17, 0.197], [0.001, 0.584, 0.487], [8.681, 1.186, 0.122], [0.669, 7.943, 8.602], [10.486, 7.312, 2.782], [9.106, 4.493, 7.523], [4.504, 2.43, 2.814], [6.707, 6.62, 5.849], [4.559, 6.904, 4.209], [4.956, 4.152, 5.337], [0.38, 5.158, 8.198], [1.47, 5.678, 1.966], [10.211, 1.063, 2.639], [10.018, 7.442, 6.63], [3.125, 9.544, 6.196], [4.108, 7.154, 6.99], [10.198, 4.028, 10.429], [10.581, 10.388, 9.389], [5.872, 5.529, 10.527], [5.977, 2.325, 8.724], [6.109, 0.982, 0.709], [7.007, 10.774, 9.371], [4.44, 9.911, 0.944], [7.006, 1.437, 5.171], [0.0, 9.347, 4.35], [1.57, 10.632, 2.592], [5.272, 10.837, 7.169], [6.207, 8.486, 2.438], [2.422, 3.287, 5.874], [6.845, 3.196, 10.849], [7.451, 2.554, 2.736], [6.969, 6.234, 3.179], [8.341, 8.216, 4.281], [6.345, 8.381, 8.124], [1.115, 0.859, 5.379], [5.831, 4.664, 1.806], [0.031, 2.511, 7.138], [2.195, 8.148, 1.455], [5.673, 4.948, 7.971], [1.767, 4.756, 10.57], [3.172, 4.785, 3.532], [1.922, 7.667, 3.882], [7.993, 11.03, 2.644], [3.484, 3.587, 8.992], [5.808, 9.285, 5.316], [5.489, 10.96, 3.386], [4.055, 9.213, 9.185], [2.925, 7.0, 9.96], [10.47, 9.376, 1.406]], "Ta": [[7.089, 8.924, 9.765], [2.962, 6.543, 2.843], [3.568, 8.463, 0.013], [5.193, 5.746, 6.383], [6.101, 10.355, 1.754], [0.134, 4.833, 0.921], [9.479, 9.259, 5.403], [10.008, 5.586, 6.28], [6.257, 7.761, 4.247], [8.931, 6.323, 2.883], [8.554, 1.512, 3.934], [3.626, 3.174, 4.403], [7.358, 1.547, 9.844], [0.642, 2.796, 5.39], [10.27, 3.384, 8.664], [1.188, 6.362, 9.47], [10.076, 8.889, 8.353], [6.228, 6.416, 1.122], [5.325, 3.903, 9.589], [1.069, 1.305, 2.05], [5.904, 2.8, 1.615], [9.296, 10.863, 1.218], [1.656, 10.619, 6.538], [0.763, 8.808, 2.675]]}}, "run_times": ["melt and quench on the learned potential PET-MAD-S 1.6 (with VASP's single points, to correct its pressure), 6 runs (98 atoms): 5,402 to 9,616 s each on 4 vCPUs (AMD EPYC, Intel Xeon).", "r²SCAN+rVV10 relaxation in VASP, 6 runs (98 atoms): 438 to 1,756 s each on 16 vCPUs (AMD EPYC, Intel Xeon).", "r²SCAN response to a field in VASP, 4 runs (98 atoms): 1,403 to 4,024 s each on 16 vCPUs (AMD EPYC, Intel Xeon).", "r²SCAN+rVV10 force constants in VASP, 4 runs (98 atoms): 582 to 849 s each on 16 vCPUs (AMD EPYC).", "r²SCAN+rVV10 elastic constants in VASP, 6 runs (98 atoms): 915 to 1,708 s each on 16 vCPUs (AMD EPYC, Intel Xeon).", "HSE06 levels in VASP, 4 runs (98 atoms): 262 to 431 s each on 16 vCPUs (AMD EPYC, Intel Xeon).", "r²SCAN optical spectrum in VASP, 4 runs (98 atoms): 595 to 1,477 s each on 16 vCPUs (AMD EPYC, Intel Xeon)."]}